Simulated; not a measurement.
{"formula": "Ba4FeNbO8", "space_group": "P2_1/c", "property": "orbital make-up of the electronic states", "method": {"name": "r²SCAN+U (U = 2.5 eV on Fe), with Löwdin's projections of the states", "program": "our DFT code", "known_error": "In our tests on eleven compounds of Cr to Ni, VASP's U, which acts on other orbitals than our DFT code's, gave the d states 1 to 9 points more of the valence edge, in one made the lowest empty state another band's, and moved the d states' centre up by up to 0.4 eV and the anion's p down by up to 0.6 in the five where those were compared, while another choice of orbitals often changes a share by 10 to 60% of itself."}, "notes": ["Our DFT code projects the states on free atoms' orbitals, made orthogonal by Löwdin's method, and our own script averages over energy, so counts and shares are approximate.", "A shell's centre is the mean energy of the middle 80% of its filled states, over all its element's atoms, and its marks are the means around their 10% and 90% points. Its count includes its share of the bonds, so a formally empty shell has one too.", "What a shell has below the lowest energy that is counted, as in the 2s bands of N, O and F, is left out, so its count can be short.", "Energies are from the valence-band top, and states are counted down to −12 eV, or −17 for Ba 5p. A shell may have gaps between its marks, so its centre is a mean and needn't be a level. Weight in a distant band can pull a mark far out, and the centre too.", "The U lowers the filled states of the shell that it acts on and raises the empty ones, so these figures depend on its size.", "The shares of the highest filled and the lowest empty state are means over any states that are degenerate with them. Those within 0.3 eV can differ, since a flatter band nearby can outweigh that state.", "The rest of the states lies in shells that aren't named, such as most elements' outer s, or in no orbital, as between the atoms. Most metals' empty p shells aren't projected on, so their neighbours' counts and shares take in part of that weight.", "The empty d shell of Ba is projected on for the shares, and not for the counts.", "The d shell of Ba is wide enough to take in part of the neighbours' states, so its weight in the filled states can be too high.", "These states are calculated without spin–orbit coupling, which would split Ba 5p.", "The remaining notes are on the crystal's structure and ground state.", "In our tests on oxides, the gap in r²SCAN with a U missed measured ones by 0.5 eV on average, and was about as often too wide as too narrow.", "r²SCAN+U can choose the wrong magnetic order, or give one to a crystal that really has none."], "caution": "The crystal's structure or ground state is in some doubt; see the notes after the results.", "structure": {"cell": {"a": 7.55, "b": 6.005, "c": 21.041, "beta": 98.07}, "sites": [["Ba", "4e", 0.0135, 0.2446, 0.3618], ["Ba", "4e", 0.2016, 0.2282, 0.0478], ["Ba", "4e", 0.3511, 0.7266, 0.2879], ["Ba", "4e", 0.4663, 0.7393, 0.0982], ["Fe", "4e", 0.2359, 0.7197, 0.9404], ["Nb", "4e", 0.1564, 0.2387, 0.2122], ["O", "4e", -0.0005, 0.4973, 0.7513], ["O", "4e", 0.0493, 0.7332, 0.3678], ["O", "4e", 0.1563, 0.6987, 0.5185], ["O", "4e", 0.2626, 0.0895, 0.4452], ["O", "4e", 0.2768, 0.0291, 0.6707], ["O", "4e", 0.2838, 0.007, 0.1773], ["O", "4e", 0.3111, 0.2421, 0.7922], ["O", "4e", 0.4436, 0.6591, 0.4169]], "relaxed_in": "r²SCAN+U (U = 2.5 eV on Fe)", "starting_structure": "a calculated one from the Materials Project"}, "values": {"filled_shells": {"Ba 5p": {"electrons_per_atom": 5.9, "centre_eV": -11.08, "lower_mark_eV": -11.6, "upper_mark_eV": -9.9}, "Fe 3d": {"electrons_per_atom": 5.8, "centre_eV": -4.73, "lower_mark_eV": -5.8, "upper_mark_eV": -1.0}, "Nb 4d": {"electrons_per_atom": 2.6, "centre_eV": -3.72, "lower_mark_eV": -5.0, "upper_mark_eV": -2.9}, "O 2p": {"electrons_per_atom": 5.2, "centre_eV": -2.06, "lower_mark_eV": -4.1, "upper_mark_eV": -0.7}}, "shares_within_0.3_eV_of_the_valence_band_top_percent": {"O 2p": 75, "Fe 3d": 16, "Ba 5d": 4, "the rest": 5}, "shares_within_0.3_eV_of_the_conduction_band_bottom_percent": {"Fe 3d": 39, "Nb 4d": 33, "O 2p": 14, "Ba 5d": 10, "the rest": 4}, "shares_of_the_highest_filled_state_percent": {"O 2p": 74, "Fe 3d": 17, "Ba 5d": 3, "the rest": 5}, "shares_of_the_lowest_empty_state_percent": {"Nb 4d": 38, "Fe 3d": 32, "Ba 5d": 14, "O 2p": 12, "the rest": 4}, "other_spins_edge_below_the_valence_band_top_eV": 0.01, "other_spins_edge_above_the_conduction_band_bottom_eV": 0.07, "top_and_bottom_have_opposite_spins": true}, "ground_state": {"method": "r²SCAN+U", "program": "our DFT code", "energy_above_hull_meV_per_atom": 0, "magnetic_order": "ferrimagnetic", "kind_of_order_is_decided_in_this_method": false}, "notes_on_the_results": {"notes": ["The highest energy at which Ba 5p holds most of the states is −10.44 eV, and the next band begins 4.50 eV above that.", "The remaining notes are on the crystal's structure and ground state.", "The magnetic order is undecided, since the lowest states are too close to rank with confidence.", "The gap depends on the order: in r²SCAN+U and on the same k-points, another state, with opposed spins and no net moment, has a gap that is 0.11 eV wider."]}, "run_times": {"this_property": ["Our DFT code, r²SCAN+U single point with density of states, 2 runs (56 atoms, 48 k-points, 216-point k-mesh for the density of states, spin-polarised): 45 to 49 min each on 16 vCPUs (AMD EPYC).", "Of these, the runs added for the analysis of the shells (methods run: r²SCAN+U) used 13 vCPU-hours.", "Of these, the runs added for the analysis of the band edges (methods run: r²SCAN+U) used 12 vCPU-hours.", "A calculation may also rest on runs that weren't added for it."]}}